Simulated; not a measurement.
{"formula": "CsNaTcCl6", "space_group": "P-31c", "property": "orbital make-up of the electronic states", "method": {"name": "r²SCAN+rVV10, with Löwdin's projections of the states", "program": "our DFT code", "known_error": "In our tests on 61 crystals, our DFT code and VASP agreed within 0.05 eV on a centre and 1 point on a share nine times in ten, but another choice of orbitals often changes a share by 10 to 60% of itself, and typically moves a centre by 0.1 eV, or by 0.3 for an early metal's d and 0.7 for a metal's p."}, "notes": ["Our DFT code projects the states on free atoms' orbitals, made orthogonal by Löwdin's method, and our own script averages over energy, so counts and shares are approximate.", "A shell's centre is the mean energy of the middle 80% of its filled states, over all its element's atoms, and its marks are the means around their 10% and 90% points. Its count includes its share of the bonds, so a formally empty shell has one too.", "Energies are from the valence-band top, and states are counted down to −12 eV, or −17 for Cs 5p and Cl 3p. A shell may have gaps between its marks, so its centre is a mean and needn't be a level. Weight in a distant band can pull a mark far out, and the centre too.", "The shares of the highest filled and the lowest empty state are means over any states that are degenerate with them. Those within 0.3 eV can differ, since a flatter band nearby can outweigh that state.", "The rest of the states lies in shells that aren't named, such as most elements' outer s, or in no orbital, as between the atoms. Most metals' empty p shells aren't projected on, so their neighbours' counts and shares take in part of that weight.", "The empty d shell of Cs isn't projected on, so the other atoms' shares take in part of that weight.", "These states are calculated without spin–orbit coupling, which would split Cs 5p.", "The remaining notes are on the crystal's structure and ground state.", "Without a U, the gap in r²SCAN+rVV10 of a compound with moments on an open d shell can be several times too narrow.", "r²SCAN+rVV10 can choose the wrong magnetic order, or give one to a crystal that really has none."], "values": {"filled_shells": {"Cs 5p": {"electrons_per_atom": 6.0, "centre_eV": -6.53, "lower_mark_eV": -6.6, "upper_mark_eV": -6.2}, "Tc 4d": {"electrons_per_atom": 5.1, "centre_eV": -2.71, "lower_mark_eV": -4.0, "upper_mark_eV": -0.1}, "Cl 3p": {"electrons_per_atom": 5.5, "centre_eV": -1.88, "lower_mark_eV": -3.8, "upper_mark_eV": -0.6}}, "shares_within_0.3_eV_of_the_valence_band_top_percent": {"Cl 3p": 51, "Tc 4d": 47, "the rest": 2}, "shares_within_0.3_eV_of_the_conduction_band_bottom_percent": {"Tc 4d": 78, "Cl 3p": 19, "the rest": 3}, "shares_of_the_highest_filled_state_percent": {"Cl 3p": 53, "Tc 4d": 46, "the rest": 1}, "shares_of_the_lowest_empty_state_percent": {"Tc 4d": 79, "Cl 3p": 17, "the rest": 4}}, "structure": {"cell": {"a": 6.734, "c": 14.97}, "sites": [["Cs", "2b", 0, 0, 0], ["Na", "2c", "1/3", "2/3", 0.25], ["Tc", "2d", "2/3", "1/3", 0.25], ["Cl", "12i", 0.0429, 0.3864, 0.658]], "relaxed_in": "r²SCAN+rVV10", "starting_structure": "a calculated one from the Alexandria database"}, "ground_state": {"method": "r²SCAN+rVV10", "program": "our DFT code", "energy_above_hull_meV_per_atom": 74, "magnetic_order": "antiferromagnetic"}, "notes_on_the_results": {"notes": ["The highest energy at which Cs 5p holds most of the states is −6.47 eV, and the next band begins 2.40 eV above that."]}, "run_times": {"this_property": ["Our DFT code, r²SCAN+rVV10 single point with density of states (36 atoms, 36 k-points, 180-point k-mesh for the density of states, spin-polarised): 4.6 min on 16 vCPUs (Intel Xeon)."]}}